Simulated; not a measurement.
{"material": "Sc₃In on AlP(001)", "family": "metallic compounds on III–V and II–VI semiconductors", "design": {"semiconductor": "AlP", "face": "(001)", "contact": "Sc3In"}, "name": "Sc₃In on AlP(001)", "semiconductor": "AlP", "semiconductor_face": "(001)", "contact": "Sc3In", "contact_structure": "relaxed from COD 2310365", "contact_space_group": "P6_3/mmc", "spin": "none, so any magnetic order is left out", "terminating_element": null, "segregated_element": null, "method": "Periodic cells of alternating semiconductor and contact, each with two interfaces and its own orientation of the contact, which takes the strain. The learned potential PET-MAD chose each cell's endings and arrangement. Our DFT code then relaxed all but the semiconductor's middle in r²SCAN (PAW, 480 eV). A barrier joins r²SCAN's Fermi level to the bulk's HSE06 band edges through the electrostatic potential in that middle, with spin–orbit coupling in the valence edge. It and the interface energy are means of the cell's two interfaces. The interface energy is against the bulk semiconductor and the strained contact, whose strain energy is the learned potential's, at the chemical potentials given, which are in the middle of any range that is left free, and against the pure element for any added atoms. That with no reservoir has each cell at the potentials that favour it least, of those that the two crystals allow. A relaxation has settled once its forces are under 0.12 eV/Å and the next step promises under 0.03 eV, or once they are under 0.35 eV/Å and two steps have gained under 0.03 eV.", "check_against_measurements": {"summary": "This method failed its comparison with measurements on such contacts. Against 47 published barriers of cleanly laid contacts on III–V crystals, nearly all pure metals and two on an antimony-covered face, it was 0.30 eV off (root mean square), and 0.19 eV too low on average. The difference between two contacts on one crystal was 0.22 eV off, which is worse than the 0.17 eV of predicting none, though the difference between two semiconductors under one metal did beat that. These compounds, the ordered alloys and interface energies are unchecked. So these values are this method's, and aren't known to be a real contact's.", "properties": {}}, "notes": ["every interface is clean and at 0 K; the search lets the outer 3 to 4 Å of each crystal mix, which for a reactive metal can take up most or all of the contact, as that may be only 11 Å thick", "the search is short and can miss the lowest arrangement, and the barriers have no image lowering or band bending", "the k-mesh is shifted to leave out the zone's centre, so states at a band's very edge aren't sampled; a negative barrier means that the Fermi level lies in the band, and its size is rough", "VASP supplied the band edges' small steps from the k-mesh to the true extrema, and the spin–orbit shift"], "caution": "Some of these results are doubtful; see the notes after them.", "electron_barrier_eV": 0.31, "hole_barrier_eV": 1.95, "hse06_band_gap_eV": 2.26, "interface_energy_J_per_m2": -0.78, "interface_energy_with_no_reservoir_J_per_m2": -0.07, "values_are": "means over the cells", "cells_without_a_result": 0, "barrier_standard_error_eV": 0.14, "barrier_standard_error_is": "from these cells' scatter", "chemical_potentials_against_the_elements_eV": {"Al": -0.75, "P": -0.75, "Sc": -0.24, "In": -0.73}, "cells": [{"contact_face": "(10-10)", "contact_strains_percent": [4.9, -0.0], "area_angstrom2": 104.8, "formula": "Al60In12P70Sc44", "electron_barrier_eV": 0.44, "hole_barrier_eV": 1.82, "interface_energy_J_per_m2": -0.93, "rough_electron_barriers_at_the_semiconductors_upper_and_lower_faces_from_the_field_in_its_middle_eV": [0.54, 0.34], "k_mesh": [4, 2, 1], "largest_force_eV_per_angstrom": 0.045, "relaxation_settled": true, "thickest_mixed_layer_angstrom": 2.3, "contact_atoms": 56, "contact_atoms_over_3.6_angstrom_from_the_semiconductors": 26, "structure_from_the_learned_potential": {"lattice_angstrom": [[3.869, 7.738, 0.0], [-11.608, 3.869, 0.0], [4.391, -3.51, 37.895]], "species": ["In", "In", "In", "Sc", "Sc", "Sc", "Sc", "Sc", "Sc", "Sc", "P", "Sc", "Al", "P", "P", "P", "Sc", "P", "Sc", "P", "P", "Sc", "Sc", "Sc", "Sc", "Al", "Al", "Al", "Al", "Al", "P", "P", "P", "P", "P", "P", "P", "Al", "Al", "Al", "Al", "Al", "Al", "Al", "P", "P", "P", "P", "P", "P", "P", "Al", "Al", "Al", "Al", "Al", "Al", "Al", "P", "P", "P", "P", "P", "P", "P", "Al", "Al", "Al", "Al", "Al", "Al", "Al", "P", "P", "P", "P", "P", "P", "P", "Al", "Al", "Al", "Al", "Al", "Al", "Al", "P", "P", "P", "P", "P", "P", "P", "Al", "Al", "Al", "Al", "Al", "Al", "Al", "P", "P", "P", "P", "P", "P", "P", "Al", "Al", "Al", "Al", "Al", "Al", "Al", "P", "P", "P", "P", "P", "P", "P", "Al", "Al", "Al", "Al", "Al", "Al", "Al", "P", "P", "P", "P", "P", "P", "P", "Al", "Al", "Al", "Al", "Sc", "P", "Al", "P", "Sc", "Sc", "Sc", "Sc", "P", "P", "P", "P", "P", "Sc", "Sc", "Sc", "Sc", "Sc", "Sc", "Sc", "In", "In", "In", "In", "In", "In", "Sc", "Sc", "Sc", "Sc", "Sc", "Sc", "Sc", "Sc", "Sc", "Sc", "Sc", "Sc", "Sc", "Sc", "Sc", "Sc", "Sc", "Sc", "In", "In", "In"], "cartesian_positions_angstrom": [[-3.77, 9.774, -16.543], [-2.397, 2.78, -16.481], [-8.878, 8.346, -16.298], [-8.082, 5.095, -16.157], [1.568, 7.496, -16.099], [-5.434, 7.414, -15.603], [-4.864, 4.233, -15.56], [-1.334, 5.427, -15.483], [0.359, 2.073, -15.1], [-6.388, 10.444, -15.009], [-3.575, 6.134, -14.351], [-2.514, 8.574, -14.181], [-8.018, 7.066, -14.008], [3.007, 7.68, -13.984], [-0.199, 7.354, -13.967], [-9.257, 4.876, -13.81], [-2.74, 1.976, -13.581], [-0.658, 3.779, -13.457], [1.578, 5.443, -13.507], [-5.199, 3.107, -13.3], [-5.115, 8.897, -13.152], [-5.604, 6.234, -12.614], [-7.604, 3.485, -12.335], [-2.063, 5.594, -12.314], [-10.957, 3.864, -11.999], [-0.709, 7.945, -11.653], [-3.532, 8.095, -11.474], [-8.361, 7.737, -11.478], [0.517, 3.799, -11.358], [-4.758, 3.729, -11.107], [-7.704, 5.646, -10.518], [-3.932, 5.858, -10.382], [-0.088, 5.914, -10.347], [-7.756, 9.714, -10.343], [-3.814, 1.85, -10.167], [0.021, 1.818, -10.265], [-3.818, 9.884, -10.083], [-9.602, 5.776, -8.969], [1.948, 5.862, -8.946], [-1.959, 5.821, -8.874], [-5.851, 9.672, -8.886], [-5.919, 5.821, -8.934], [-1.841, 1.896, -8.834], [-1.926, 9.669, -8.749], [1.936, 3.878, -7.612], [-1.936, 3.87, -7.546], [-5.768, 3.923, -7.506], [-5.83, 7.732, -7.545], [-9.658, 3.878, -7.529], [-1.959, 7.707, -7.472], [1.937, 7.72, -7.493], [0.025, 0.002, -6.138], [0.029, 3.869, -6.171], [-7.735, 3.872, -6.144], [-7.767, 7.742, -6.163], [0.001, 7.73, -6.125], [-3.851, 3.88, -6.131], [-3.913, 7.732, -6.134], [0.0, 1.935, -4.788], [0.0, 5.804, -4.788], [-7.738, 5.804, -4.788], [-7.738, 9.673, -4.788], [-3.869, 1.935, -4.788], [-3.869, 5.804, -4.788], [-3.869, 9.673, -4.788], [-5.804, 9.673, -3.42], [-9.673, 5.804, -3.42], [-1.935, 9.673, -3.42], [-5.804, 5.804, -3.42], [1.935, 5.804, -3.42], [-1.935, 1.935, -3.42], [-1.935, 5.804, -3.42], [-9.673, 3.869, -2.052], [1.935, 3.869, -2.052], [-5.804, 3.869, -2.052], [-5.804, 7.738, -2.052], [1.935, 7.738, -2.052], [-1.935, 3.869, -2.052], [-1.935, 7.738, -2.052], [-3.869, 7.738, -0.684], [-7.738, 3.869, -0.684], [0.0, 7.738, -0.684], [-3.869, 3.869, -0.684], [-7.738, 7.738, -0.684], [0.0, 0.0, -0.684], [0.0, 3.869, -0.684], [-3.869, 9.673, 0.684], [-7.738, 5.804, 0.684], [-3.869, 1.935, 0.684], [-3.869, 5.804, 0.684], [-7.738, 9.673, 0.684], [0.0, 1.935, 0.684], [0.0, 5.804, 0.684], [-1.935, 5.804, 2.052], [-5.804, 1.935, 2.052], [1.935, 5.804, 2.052], [-1.935, 1.935, 2.052], [-5.804, 5.804, 2.052], [-5.804, 9.673, 2.052], [-9.673, 5.804, 2.052], [-1.935, 7.738, 3.42], [-5.804, 3.869, 3.42], [1.935, 7.738, 3.42], [-1.935, 3.869, 3.42], [-5.804, 7.738, 3.42], [-9.673, 3.869, 3.42], [1.935, 3.869, 3.42], [0.0, 3.869, 4.788], [0.0, 7.738, 4.788], [-7.738, 7.738, 4.788], [0.0, 0.0, 4.788], [-3.869, 3.869, 4.788], [-3.869, 7.738, 4.788], [-7.738, 3.869, 4.788], [0.076, 5.828, 6.173], [-3.931, 1.929, 6.171], [-7.832, 9.681, 6.23], [0.087, 1.902, 6.134], [-3.837, 5.808, 6.222], [-3.975, 9.675, 6.169], [-7.644, 5.805, 6.088], [-1.907, 1.928, 7.399], [-9.5, 5.8, 7.466], [-1.826, 5.84, 7.513], [-5.928, 1.996, 7.524], [-5.817, 5.829, 7.573], [-5.912, 9.768, 7.585], [1.885, 5.736, 7.725], [-1.664, 3.832, 8.752], [-6.005, 7.806, 8.909], [-6.18, 3.889, 8.916], [-1.88, 7.793, 8.956], [-9.683, 3.976, 9.013], [1.792, 3.645, 9.01], [2.047, 7.912, 9.078], [-3.911, 3.766, 9.271], [0.203, 1.723, 9.694], [0.039, 8.95, 9.977], [-4.029, 7.637, 10.05], [-7.872, 7.323, 10.681], [-3.812, 5.466, 11.061], [-8.713, 3.533, 11.195], [0.145, 5.505, 11.198], [-1.863, 3.84, 11.381], [-5.533, 3.34, 11.584], [-1.658, 7.123, 11.651], [1.949, 7.285, 11.71], [-3.645, 9.016, 11.982], [-0.2, 1.971, 12.054], [-7.336, 5.325, 12.255], [-3.853, 1.332, 12.448], [-8.239, 9.046, 12.531], [0.856, 4.279, 13.264], [-4.691, 6.432, 13.24], [-5.763, 9.553, 13.404], [-9.894, 4.911, 13.463], [-1.908, 1.995, 14.112], [-2.046, 8.821, 14.18], [-7.722, 7.13, 14.247], [-1.951, 5.382, 14.393], [-7.135, 3.879, 14.529], [3.207, 6.842, 14.594], [1.299, 2.788, 16.097], [-5.228, 7.87, 16.043], [-3.846, 1.542, 16.386], [-9.677, 3.371, 16.202], [-4.524, 4.544, 15.995], [0.591, 6.194, 16.075], [-1.539, 3.81, 16.959], [-8.131, 8.845, 17.064], [-6.69, 2.381, 17.123], [-0.944, 0.602, 17.118], [-7.481, 5.608, 17.05], [-2.366, 6.966, 16.976], [0.907, 4.347, 18.972], [-5.408, 9.412, 18.836], [-4.128, 3.206, 18.968], [-10.055, 4.954, 19.103], [-4.889, 6.331, 18.858], [0.333, 7.7, 18.885], [-1.951, 5.577, 19.824], [3.269, 6.352, 19.923], [-7.065, 4.078, 19.895], [-1.335, 2.188, 19.752], [-7.78, 7.177, 19.664], [-2.544, 8.642, 19.914]]}, "structure_relaxed_in_r2scan": {"lattice_angstrom": [[3.869, 7.738, 0.0], [-11.608, 3.869, 0.0], [4.33, -3.551, 37.851]], "species": ["In", "In", "In", "Sc", "Sc", "Sc", "Sc", "Sc", "Sc", "Sc", "P", "Sc", "Al", "P", "P", "P", "Sc", "P", "Sc", "P", "P", "Sc", "Sc", "Sc", "Sc", "Al", "Al", "Al", "Al", "Al", "P", "P", "P", "P", "P", "P", "P", "Al", "Al", "Al", "Al", "Al", "Al", "Al", "P", "P", "P", "P", "P", "P", "P", "Al", "Al", "Al", "Al", "Al", "Al", "Al", "P", "P", "P", "P", "P", "P", "P", "Al", "Al", "Al", "Al", "Al", "Al", "Al", "P", "P", "P", "P", "P", "P", "P", "Al", "Al", "Al", "Al", "Al", "Al", "Al", "P", "P", "P", "P", "P", "P", "P", "Al", "Al", "Al", "Al", "Al", "Al", "Al", "P", "P", "P", "P", "P", "P", "P", "Al", "Al", "Al", "Al", "Al", "Al", "Al", "P", "P", "P", "P", "P", "P", "P", "Al", "Al", "Al", "Al", "Al", "Al", "Al", "P", "P", "P", "P", "P", "P", "P", "Al", "Al", "Al", "Al", "Sc", "P", "Al", "P", "Sc", "Sc", "Sc", "Sc", "P", "P", "P", "P", "P", "Sc", "Sc", "Sc", "Sc", "Sc", "Sc", "Sc", "In", "In", "In", "In", "In", "In", "Sc", "Sc", "Sc", "Sc", "Sc", "Sc", "Sc", "Sc", "Sc", "Sc", "Sc", "Sc", "Sc", "Sc", "Sc", "Sc", "Sc", "Sc", "In", "In", "In"], "cartesian_positions_angstrom": [[-3.687, 9.808, -16.466], [-2.342, 2.87, -16.459], [-8.752, 8.399, -16.288], [-8.026, 5.163, -16.071], [1.648, 7.57, -16.101], [-5.419, 7.412, -15.567], [-4.874, 4.239, -15.554], [-1.332, 5.554, -15.476], [0.427, 2.096, -15.1], [-6.382, 10.48, -15.028], [-3.568, 6.126, -14.284], [-2.481, 8.558, -14.113], [-7.957, 7.138, -13.997], [3.041, 7.76, -13.994], [-0.126, 7.439, -13.947], [-9.245, 4.916, -13.746], [-2.654, 2.124, -13.594], [-0.523, 3.878, -13.542], [1.64, 5.505, -13.556], [-5.347, 3.185, -13.214], [-5.184, 8.805, -13.184], [-5.636, 6.062, -12.611], [-7.746, 3.347, -12.359], [-1.961, 5.614, -12.318], [-10.976, 3.88, -11.997], [-0.661, 7.966, -11.627], [-3.591, 8.026, -11.494], [-8.344, 7.732, -11.507], [0.528, 3.825, -11.391], [-3.843, 3.703, -11.47], [-7.708, 5.622, -10.521], [-3.952, 5.847, -10.354], [-0.093, 5.914, -10.322], [-7.774, 9.703, -10.337], [-3.88, 1.862, -10.087], [0.013, 1.852, -10.277], [-3.885, 9.81, -10.077], [-9.609, 5.744, -8.987], [1.94, 5.853, -8.954], [-1.984, 5.807, -8.89], [-5.887, 9.651, -8.885], [-5.933, 5.806, -8.952], [-1.864, 1.883, -8.859], [-1.98, 9.693, -8.766], [1.934, 3.858, -7.621], [-1.94, 3.861, -7.55], [-5.792, 3.926, -7.5], [-5.85, 7.71, -7.542], [-9.678, 3.866, -7.528], [-1.974, 7.712, -7.489], [1.932, 7.712, -7.493], [0.011, 0.0, -6.148], [0.021, 3.867, -6.186], [-7.75, 3.871, -6.155], [-7.777, 7.738, -6.172], [-0.014, 7.731, -6.145], [-3.86, 3.878, -6.148], [-3.919, 7.73, -6.15], [0.0, 1.935, -4.788], [0.0, 5.804, -4.788], [-7.738, 5.804, -4.788], [-7.738, 9.673, -4.788], [-3.869, 1.935, -4.788], [-3.869, 5.804, -4.788], [-3.869, 9.673, -4.788], [-5.804, 9.673, -3.42], [-9.673, 5.804, -3.42], [-1.935, 9.673, -3.42], [-5.804, 5.804, -3.42], [1.935, 5.804, -3.42], [-1.935, 1.935, -3.42], [-1.935, 5.804, -3.42], [-9.673, 3.869, -2.052], [1.935, 3.869, -2.052], [-5.804, 3.869, -2.052], [-5.804, 7.738, -2.052], [1.935, 7.738, -2.052], [-1.935, 3.869, -2.052], [-1.935, 7.738, -2.052], [-3.869, 7.738, -0.684], [-7.738, 3.869, -0.684], [0.0, 7.738, -0.684], [-3.869, 3.869, -0.684], [-7.738, 7.738, -0.684], [0.0, 0.0, -0.684], [0.0, 3.869, -0.684], [-3.869, 9.673, 0.684], [-7.738, 5.804, 0.684], [-3.869, 1.935, 0.684], [-3.869, 5.804, 0.684], [-7.738, 9.673, 0.684], [0.0, 1.935, 0.684], [0.0, 5.804, 0.684], [-1.935, 5.804, 2.052], [-5.804, 1.935, 2.052], [1.935, 5.804, 2.052], [-1.935, 1.935, 2.052], [-5.804, 5.804, 2.052], [-5.804, 9.673, 2.052], [-9.673, 5.804, 2.052], [-1.935, 7.738, 3.42], [-5.804, 3.869, 3.42], [1.935, 7.738, 3.42], [-1.935, 3.869, 3.42], [-5.804, 7.738, 3.42], [-9.673, 3.869, 3.42], [1.935, 3.869, 3.42], [0.0, 3.869, 4.788], [0.0, 7.738, 4.788], [-7.738, 7.738, 4.788], [0.0, 0.0, 4.788], [-3.869, 3.869, 4.788], [-3.869, 7.738, 4.788], [-7.738, 3.869, 4.788], [0.075, 5.828, 6.165], [-3.936, 1.927, 6.169], [-7.831, 9.68, 6.214], [0.074, 1.909, 6.125], [-3.836, 5.81, 6.21], [-3.977, 9.676, 6.162], [-7.642, 5.805, 6.076], [-1.916, 1.906, 7.407], [-9.502, 5.797, 7.455], [-1.825, 5.839, 7.519], [-5.938, 1.986, 7.533], [-5.82, 5.827, 7.567], [-5.921, 9.777, 7.587], [1.891, 5.74, 7.725], [-1.658, 3.822, 8.728], [-5.983, 7.8, 8.893], [-6.156, 3.891, 8.893], [-1.905, 7.78, 8.948], [-9.743, 3.996, 8.982], [1.812, 3.654, 8.969], [2.04, 7.899, 9.067], [-3.897, 3.734, 9.301], [0.178, 1.78, 9.681], [0.04, 8.899, 9.99], [-4.036, 7.592, 10.073], [-7.861, 7.337, 10.678], [-3.83, 5.414, 11.069], [-8.782, 3.589, 11.152], [0.152, 5.506, 11.201], [-1.836, 3.842, 11.395], [-5.626, 3.322, 11.612], [-1.645, 7.119, 11.674], [1.959, 7.272, 11.728], [-3.638, 8.959, 11.99], [-0.178, 1.971, 12.035], [-7.417, 5.327, 12.204], [-3.852, 1.327, 12.464], [-8.236, 9.043, 12.529], [0.871, 4.262, 13.24], [-4.629, 6.5, 13.222], [-5.766, 9.551, 13.349], [-9.878, 4.925, 13.463], [-1.867, 1.952, 14.101], [-2.072, 8.812, 14.194], [-7.697, 7.135, 14.264], [-1.923, 5.369, 14.386], [-7.052, 3.913, 14.499], [3.211, 6.8, 14.594], [1.32, 2.788, 16.093], [-5.171, 7.896, 16.03], [-3.837, 1.533, 16.36], [-9.634, 3.364, 16.173], [-4.489, 4.534, 15.98], [0.62, 6.179, 16.086], [-1.529, 3.772, 16.947], [-8.114, 8.842, 17.046], [-6.694, 2.361, 17.129], [-0.912, 0.603, 17.081], [-7.422, 5.581, 17.006], [-2.335, 6.97, 16.963], [0.931, 4.335, 19.003], [-5.379, 9.438, 18.843], [-4.161, 3.202, 18.991], [-10.03, 4.984, 19.044], [-4.839, 6.357, 18.827], [0.364, 7.707, 18.906], [-1.914, 5.553, 19.787], [3.268, 6.374, 19.866], [-7.049, 4.144, 19.898], [-1.327, 2.176, 19.732], [-7.75, 7.192, 19.63], [-2.536, 8.649, 19.926]]}}, {"contact_face": "(11-20)", "contact_strains_percent": [5.7, -1.8], "area_angstrom2": 59.9, "formula": "Al32In8P37Sc30", "electron_barrier_eV": 0.17, "hole_barrier_eV": 2.09, "interface_energy_J_per_m2": -0.64, "rough_electron_barriers_at_the_semiconductors_upper_and_lower_faces_from_the_field_in_its_middle_eV": [0.06, 0.28], "depth_of_the_deepest_atom_whose_bonding_differs_from_the_bulks_angstrom": 4.2, "k_mesh": [6, 2, 1], "largest_force_eV_per_angstrom": 0.057, "relaxation_settled": true, "thickest_mixed_layer_angstrom": 2.0, "contact_atoms": 38, "contact_atoms_over_3.6_angstrom_from_the_semiconductors": 18, "structure_from_the_learned_potential": {"lattice_angstrom": [[3.869, 3.869, 0.0], [-7.738, 7.738, 0.0], [3.585, 0.35, 37.988]], "species": ["Sc", "Sc", "Sc", "Sc", "In", "Sc", "In", "Sc", "Sc", "Sc", "Sc", "Sc", "P", "P", "P", "P", "Sc", "Sc", "Al", "Al", "Al", "Al", "P", "P", "P", "P", "Al", "Al", "Al", "Al", "P", "P", "P", "P", "Al", "Al", "Al", "Al", "P", "P", "P", "P", "Al", "Al", "Al", "Al", "P", "P", "P", "P", "Al", "Al", "Al", "Al", "P", "P", "P", "P", "Al", "Al", "Al", "Al", "P", "P", "P", "P", "Al", "Al", "Al", "Al", "P", "P", "P", "P", "Al", "Al", "Al", "Al", "P", "P", "P", "P", "Sc", "Sc", "Sc", "Sc", "P", "Sc", "Sc", "In", "In", "Sc", "Sc", "Sc", "Sc", "In", "In", "Sc", "Sc", "Sc", "Sc", "Sc", "Sc", "In", "In", "Sc", "Sc"], "cartesian_positions_angstrom": [[-1.997, 3.865, -15.243], [-1.43, 7.113, -15.16], [2.534, 3.193, -15.147], [-5.837, 7.681, -15.078], [-0.04, 1.933, -13.811], [0.569, 5.235, -13.764], [-3.304, 8.99, -13.674], [-3.925, 5.658, -13.531], [-1.776, 3.656, -11.859], [2.336, 3.452, -11.84], [-1.597, 7.12, -11.741], [-5.704, 7.542, -11.68], [0.511, 5.403, -11.236], [-4.007, 5.521, -10.773], [0.395, 1.683, -10.729], [-3.788, 9.457, -10.588], [-0.116, 3.879, -9.236], [0.192, 7.222, -9.206], [-1.604, 1.501, -9.472], [-2.226, 5.861, -9.078], [-1.983, 9.565, -9.057], [-5.583, 9.535, -9.005], [1.951, 3.775, -7.598], [-5.765, 7.625, -7.615], [-1.928, 7.722, -7.548], [-1.966, 3.98, -7.436], [0.034, -0.011, -6.192], [0.008, 3.882, -6.113], [-3.884, 3.878, -6.087], [-3.876, 7.729, -6.161], [0.0, 1.935, -4.788], [0.0, 5.804, -4.788], [-3.869, 5.804, -4.788], [-3.869, 9.673, -4.788], [-1.935, 9.673, -3.42], [1.935, 1.935, -3.42], [1.935, 5.804, -3.42], [-1.935, 5.804, -3.42], [-5.804, 7.738, -2.052], [1.935, 3.869, -2.052], [-1.935, 3.869, -2.052], [-1.935, 7.738, -2.052], [-3.869, 3.869, -0.684], [-3.869, 7.738, -0.684], [0.0, 0.0, -0.684], [0.0, 3.869, -0.684], [-3.869, 5.804, 0.684], [-3.869, 9.673, 0.684], [0.0, 1.935, 0.684], [0.0, 5.804, 0.684], [1.935, 5.804, 2.052], [-1.935, 5.804, 2.052], [-5.804, 5.804, 2.052], [1.935, 1.935, 2.052], [-1.935, 3.869, 3.42], [-1.935, 7.738, 3.42], [-5.804, 7.738, 3.42], [1.935, 3.869, 3.42], [0.0, 0.0, 4.788], [0.0, 3.869, 4.788], [-3.869, 3.869, 4.788], [-3.869, 7.738, 4.788], [0.012, 1.933, 6.173], [-0.015, 5.805, 6.172], [-3.881, 5.807, 6.177], [-3.856, 9.67, 6.178], [1.933, 5.803, 7.498], [-5.786, 9.655, 7.524], [-1.953, 5.82, 7.525], [-1.934, 9.672, 7.545], [-1.972, 3.872, 8.874], [1.967, 3.863, 8.875], [-5.775, 7.727, 8.956], [-1.964, 7.749, 8.957], [-0.002, 3.872, 10.158], [0.007, 0.065, 10.263], [-0.006, 7.676, 10.268], [-3.869, 7.739, 10.358], [0.023, 1.99, 11.695], [-0.022, 5.75, 11.694], [-3.875, 9.739, 11.921], [-3.867, 5.733, 11.927], [1.899, 3.977, 12.687], [-1.873, 3.788, 12.699], [-5.744, 7.708, 12.792], [-2.009, 7.756, 12.795], [1.897, 5.816, 14.426], [-3.797, 5.626, 14.64], [-3.969, 9.842, 14.628], [0.633, 1.693, 14.948], [-0.694, 6.041, 14.994], [-1.688, 3.549, 16.357], [1.614, 4.177, 16.323], [-2.275, 8.063, 16.399], [-5.51, 7.428, 16.375], [-3.594, 5.471, 17.937], [-4.192, 10.007, 17.922], [-0.388, 6.099, 18.1], [0.315, 1.637, 18.069], [-2.281, 8.062, 19.589], [-5.498, 7.423, 19.551], [-1.664, 3.544, 19.628], [1.6, 4.198, 19.584], [0.304, 1.625, 21.175], [-0.365, 6.129, 21.243], [-4.194, 9.982, 21.101], [-3.589, 5.5, 21.125]]}, "structure_relaxed_in_r2scan": {"lattice_angstrom": [[3.869, 3.869, 0.0], [-7.738, 7.738, 0.0], [3.636, 0.347, 37.981]], "species": ["Sc", "Sc", "Sc", "Sc", "In", "Sc", "In", "Sc", "Sc", "Sc", "Sc", "Sc", "P", "P", "P", "P", "Sc", "Sc", "Al", "Al", "Al", "Al", "P", "P", "P", "P", "Al", "Al", "Al", "Al", "P", "P", "P", "P", "Al", "Al", "Al", "Al", "P", "P", "P", "P", "Al", "Al", "Al", "Al", "P", "P", "P", "P", "Al", "Al", "Al", "Al", "P", "P", "P", "P", "Al", "Al", "Al", "Al", "P", "P", "P", "P", "Al", "Al", "Al", "Al", "P", "P", "P", "P", "Al", "Al", "Al", "Al", "P", "P", "P", "P", "Sc", "Sc", "Sc", "Sc", "P", "Sc", "Sc", "In", "In", "Sc", "Sc", "Sc", "Sc", "In", "In", "Sc", "Sc", "Sc", "Sc", "Sc", "Sc", "In", "In", "Sc", "Sc"], "cartesian_positions_angstrom": [[-2.012, 3.865, -15.288], [-1.504, 7.123, -15.22], [2.463, 3.211, -15.121], [-5.872, 7.668, -15.053], [-0.078, 1.904, -13.796], [0.462, 5.301, -13.731], [-3.367, 9.013, -13.67], [-3.921, 5.623, -13.554], [-1.743, 3.636, -11.82], [2.267, 3.4, -11.814], [-1.693, 7.202, -11.701], [-5.716, 7.481, -11.692], [0.402, 5.43, -11.199], [-3.98, 5.491, -10.812], [0.36, 1.652, -10.744], [-3.76, 9.409, -10.6], [-0.097, 3.803, -9.232], [0.22, 7.197, -9.184], [-1.614, 1.384, -9.496], [-2.216, 5.823, -9.026], [-1.936, 9.565, -9.086], [-5.58, 9.58, -9.056], [1.96, 3.735, -7.545], [-5.75, 7.646, -7.657], [-1.922, 7.726, -7.547], [-1.942, 3.984, -7.408], [0.059, -0.012, -6.207], [0.045, 3.88, -6.109], [-3.878, 3.876, -6.094], [-3.878, 7.728, -6.185], [0.0, 1.935, -4.788], [0.0, 5.804, -4.788], [-3.869, 5.804, -4.788], [-3.869, 9.673, -4.788], [-1.935, 9.673, -3.42], [1.935, 1.935, -3.42], [1.935, 5.804, -3.42], [-1.935, 5.804, -3.42], [-5.804, 7.738, -2.052], [1.935, 3.869, -2.052], [-1.935, 3.869, -2.052], [-1.935, 7.738, -2.052], [-3.869, 3.869, -0.684], [-3.869, 7.738, -0.684], [0.0, 0.0, -0.684], [0.0, 3.869, -0.684], [-3.869, 5.804, 0.684], [-3.869, 9.673, 0.684], [0.0, 1.935, 0.684], [0.0, 5.804, 0.684], [1.935, 5.804, 2.052], [-1.935, 5.804, 2.052], [-5.804, 5.804, 2.052], [1.935, 1.935, 2.052], [-1.935, 3.869, 3.42], [-1.935, 7.738, 3.42], [-5.804, 7.738, 3.42], [1.935, 3.869, 3.42], [0.0, 0.0, 4.788], [0.0, 3.869, 4.788], [-3.869, 3.869, 4.788], [-3.869, 7.738, 4.788], [0.01, 1.932, 6.16], [-0.013, 5.806, 6.16], [-3.881, 5.808, 6.163], [-3.863, 9.669, 6.163], [1.932, 5.804, 7.508], [-5.794, 9.652, 7.532], [-1.95, 5.824, 7.531], [-1.938, 9.673, 7.544], [-1.967, 3.877, 8.863], [1.958, 3.862, 8.863], [-5.787, 7.724, 8.942], [-1.958, 7.752, 8.94], [-0.005, 3.87, 10.163], [-0.008, 0.032, 10.269], [-0.002, 7.707, 10.271], [-3.872, 7.738, 10.347], [0.023, 1.974, 11.661], [-0.035, 5.764, 11.659], [-3.885, 9.769, 11.952], [-3.867, 5.709, 11.953], [1.907, 4.004, 12.708], [-1.915, 3.754, 12.708], [-5.733, 7.717, 12.744], [-2.023, 7.76, 12.749], [1.913, 5.815, 14.465], [-3.819, 5.614, 14.641], [-3.945, 9.865, 14.637], [0.652, 1.679, 14.905], [-0.692, 6.052, 14.923], [-1.667, 3.575, 16.343], [1.622, 4.161, 16.321], [-2.282, 8.027, 16.428], [-5.487, 7.45, 16.42], [-3.58, 5.469, 17.941], [-4.198, 10.006, 17.924], [-0.387, 6.124, 18.084], [0.336, 1.614, 18.058], [-2.274, 8.053, 19.59], [-5.506, 7.425, 19.561], [-1.653, 3.541, 19.622], [1.607, 4.185, 19.583], [0.304, 1.621, 21.166], [-0.367, 6.128, 21.22], [-4.209, 9.987, 21.101], [-3.571, 5.489, 21.111]]}}], "notes_on_the_results": {"notes": ["in cells 1 and 2 the two interfaces together are rich in the semiconductor's anions, as the search could choose among a face's endings and add atoms; a real contact with fewer to draw on could have another barrier", "in all of its cells the two crystals have mixed, so the interface isn't abrupt: the barrier there is that of the mixed layer found, and not of the contact's own crystal and face, and the interface energy includes the heat of that reaction, as far as this thin cell and short search let it go", "the search could add or remove atoms at the chemical potentials given, as if from a reservoir, and the interface energy includes what that gained; had the two crystals been their only source, with pure elements left over, the same cells would give −0.07 J/m², or less if those elements reacted in turn"]}, "run_times": ["structure search with the learned potential PET-MAD, 3 runs (107 to 186 atoms): 484 to 834 s each on 16 vCPUs (AMD EPYC).", "r²SCAN relaxation in our DFT code, 2 runs (107 to 186 atoms): 94 to 200 s each on 16 vCPUs (AMD EPYC).", "r²SCAN single point in our DFT code (186 atoms): 844 s on 16 vCPUs (AMD EPYC).", "r²SCAN single point in our DFT code (107 atoms): 65 s on 16 vCPUs (AMD EPYC)."]}